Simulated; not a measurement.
{"formula": "Pd7Cu2", "space_group": "P-31m", "property": "optical response and colour of a metal", "method": {"name": "r²SCAN", "program": "dft", "known_error": "In our tests on 21 metals, its reflectance near 633 nm missed the measured one by 4 percentage points in the median, but by 19 to 28 in copper, TiN and AuAl₂, and in an earlier test by 38 in VN."}, "notes": ["The spectrum is that of independent particles, without local fields or spin–orbit coupling. The free electrons' damping isn't calculated, but taken as 0.1 eV. The transitions between bands are smeared by 0.1 eV, and their lifetimes, which would smooth peaks and dips, are left out.", "A reflectance is a flat surface's at normal incidence, and the colour is that of its mirror reflection in daylight. They and ε are means over polarisations. The film is free-standing and has that mean ε, and the sunlight is AM1.5G. The sphere is far smaller than the wavelength, and a value for a range is a mean over photon energy.", "r²SCAN puts the filled d bands of Cu too high, so any transitions from them begin too low, in a true metal by some tenths of an eV.", "The lowest plasmon is taken as the first energy at which ε₁ rises through zero with an ε₂ under 2, or under 5 if that zero is sharp. The strongest peak of energy loss can lie far higher."], "caution": "The crystal's structure or ground state is in some doubt; see the notes after the results.", "values": {"unscreened_plasma_energy_of_free_electrons_eV": 5.61, "least_unscreened_plasma_energy_over_polarisations_eV": 5.31, "polarisation_of_plasmon_and_onset": "none, as they are those of the mean ε", "lowest_plasmon_eV": 7.65, "interband_onset_eV": null, "reflectance_percent": {"450 nm": 64, "550 nm": 67, "633 nm": 70, "650 nm": 71}, "permittivity_at_633_nm": {"ε1": -14, "ε2": 18}, "interband_ε2": {"0.5 eV": 78, "0.75 eV": 51, "1 eV": 37, "1.25 eV": 29, "1.5 eV": 25, "2 eV": 17, "3 eV": 9.4, "5 eV": 5.6}, "plasmonic_quality_−ε1/ε2_at_633_nm": 0.78, "colour_CIELAB": {"L*": 86, "a*": 1, "b*": 3, "C*": 3}, "sunlight_absorbed_by_an_opaque_piece_percent": 27, "daylight_through_a_10_nm_film_percent": 24, "width_of_hyperbolic_range_eV": 0.0, "absorption_of_a_small_sphere_in_water_um2_per_um3": {"400 to 700 nm": 17, "700 to 1350 nm": 3.3}, "mean_interband_ε2_from_800_to_2500_nm": 41}, "structure": {"cell": {"a": 4.721, "c": 6.644}, "sites": [["Pd", "1a", 0, 0, 0], ["Pd", "6k", 0.3362, 0, 0.3259], ["Cu", "2c", "1/3", "2/3", 0]], "relaxed_in": "r²SCAN", "starting_structure": "a guess, made by putting other elements into a known structure and scaling its cell"}, "ground_state": {"method": "r²SCAN", "program": "dft", "energy_above_hull_meV_per_atom": 13, "magnetic_order": "none"}, "notes_on_the_results": {"notes": ["The free electrons' plasma energy is 5.61 eV (5.7 across c and 5.3 along c). With the transitions between bands, the lowest plasmon lies at 7.65 eV, where the mean ε₁ rises through zero and ε₂, with the free electrons' part, is 1.9. By axis, the lowest plasmons are: 7.64 eV across c and 7.67 eV along c.", "The mean ε₂ of the transitions between bands is already over 1 at 0.3 eV, the lowest energy that is looked at, so no onset is given. A clear window, in which it stays under 1 just above the plasmon, is looked for only where the plasmon lies under 5 eV.", "At 633 nm, depending on the polarisation, it reflects 71% across c and 68% along c, a contrast of 3 points.", "The absorption of a small sphere of it in water has no strong, clear peak between 0.5 and 5 eV, but rises to 89 μm² per μm³ by 5 eV. The sphere's plasmon needs ε₁ near −3.5 and a small ε₂.", "The remaining notes are on the crystal's structure and ground state.", "Another structure of this formula, one built by analogy with a form of Pd₄Pt₃Cu₂, in space group C2/m, lies 7 meV per atom below the crystal."]}, "run_times": {"this_property": ["r²SCAN single point with independent-particle optics (9 atoms, 567 k-points, 162 bands, k·p interpolation between the k-points): 4.4 min on 4 vCPUs (Intel Xeon)."]}}